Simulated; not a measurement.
{"formula": "Al2SbAs", "space_group": "P-4m2", "property": "a dopant's or impurity's charge states, levels and formation energy", "of": {"defect": "Mn on Al's site"}, "series": ["Guests on Al's site in Al2SbAs (P-4m2)", "Mn on Al's site in different crystals"], "results": {"r²SCAN+rVV10": {"method": {"name": "r²SCAN+rVV10 supercell at one k-point, searched from several starting structures in PBEsol, corrected for its size, and set against HSE06's band edges, with the energies of the states that are stable or nearly so from a larger supercell of 96 atoms at four k-points", "program": "VASP 6.6.1 for the supercells and the alignment of the band edges, and our DFT code for the host's permittivities, gap in HSE06 and competing phases, with our own scripts for the search, the relaxations and the size correction", "known_error": "As it's run here, against 45 measured levels of 3d metals on a site (19 in Si or Ge), this method was 0.21 eV off on average, or 17% of the gap (101% at worst), and mostly too high, where guessing mid-gap is 24% off. Any that it didn't find in the gap (8) count as at its edge. That missed our pass mark, since it often mistook the change from one guest to another. As it's run here, 30 levels of 3d metals were 0.19 eV from measured ones on average, or 22% of their mean depth, and mostly too high. Any that it didn't find in the gap (1) count as at its edge. The tests of the method as it's run here weren't blind: the calculation, and our rules for which values count, were refined after results on those cases had been seen, though nothing was fitted to them. With earlier builds and no larger supercell, a blind test passed our mark on 28 levels of Ti to Cu, nearly all in tetrahedral semiconductors, whose depths were 0.18 eV from measured ones on average (21% of the mean depth), though both in gaps of over 3.5 eV were 0.8 eV too high. Formation energies were checked only for 8 interstitial 3d metals in Si, and were 0.43 eV (16%) from measured ones on average, and mostly too low.", "formation_energies": "They are VASP's, all raised by 0.02 eV, which is our DFT code's difference from it on single points at a charge of −1, each with its own elements. That is because VASP's PAW files here are lighter."}, "values": {"host_band_gap_in_HSE06_eV": 1.33, "stable_charges": [0, -1], "transition_levels": [{"charges": "0/-1", "above_valence_band_eV": 0.58, "below_conduction_band_eV": 0.75}], "formation_energy_with_fermi_level_at_valence_band_top_eV": {"+2": 1.96, "0": 1.03, "-1": 1.61}, "formation_energy_with_fermi_level_in_mid_gap_eV": 0.95, "growth_for_these_energies": {"favours_the_defect": "most", "chemical_potentials_from_elements_at_0_K_eV": {"Mn": -0.43, "Al": -0.3}, "in_equilibrium_with": ["the phases into which the crystal would decompose, in its place", "solid AlSb from the Materials Project", "solid MnSb from the Materials Project"]}, "unpaired_electrons": {"0": 4, "-1": 5}, "capture_of_a_carrier": {"check_of_the_relaxation_energy": {"method": "r²SCAN+rVV10 in VASP, on its own structures, corrected for each cell's size", "in_the_first_supercell_at_one_k_point_eV": 0.16, "in_96_atoms_with_four_k_points_eV": 0.14}, "charge_before": 0, "captures": "electron", "zero_phonon_line_eV": 0.75, "relaxation_energy_eV": 0.16, "mean_phonon_energy_meV": 35, "huang_rhys_factor": 4.5, "classical_barrier_to_nonradiative_capture_eV": 0.57, "emission_peak_if_radiative_eV": 0.6, "emission_width_at_300_K_eV": 0.23}}, "bader_charges": {"method": "Bader's partition of r²SCAN+rVV10's density in our DFT code, on VASP's structures and spins, in units of e. They are usually much smaller than formal charges.", "by_the_cell's_charge": {"0": {"guest": 0.84, "atom_that_it_replaces": 1.99, "nearest_neighbours": [{"element": "Sb", "count": 2, "mean_charge": -1.52, "in_the_perfect_crystal": -1.91}, {"element": "As", "count": 2, "mean_charge": -1.9, "in_the_perfect_crystal": -2.06}]}, "−1": {"guest": 0.86, "atom_that_it_replaces": 1.99, "nearest_neighbours": [{"element": "Sb", "count": 2, "mean_charge": -1.76, "in_the_perfect_crystal": -1.91}, {"element": "As", "count": 2, "mean_charge": -1.94, "in_the_perfect_crystal": -2.06}]}}}, "second_code": {"method": "Our DFT code repeated the stable states in r²SCAN+rVV10 as single points on VASP's structures and spins, with its own PAW files and its own energies of the elements. It then searched each for a lower electronic state, with the spin free and the atoms held. The structures, the band edges, any change in a larger supercell and any hydrogen-like estimate are taken from the first calculation, so those aren't checked.", "levels_above_valence_band": {"(0/−1)": {"VASP_eV": 0.58, "dft_eV": 0.57, "difference_as_percent_of_the_gap": -0.4}}, "formation_energy_from_the_elements_in_mid_gap": {"VASP_eV": 0.8, "dft_eV": 0.82, "difference_as_percent": 2.6}, "search_by_charge": {"0": "It found no state more than 0.05 eV lower.", "−1": "It found no state more than 0.05 eV lower."}}}, "HSE06": {"method": {"name": "HSE06 supercell at one k-point, with the atoms relaxed from where r²SCAN+rVV10 left them after a search in PBEsol, and corrected for its size, with r²SCAN+rVV10's changes of energy in a larger supercell of 96 atoms at four k-points", "program": "Our DFT code, after the semilocal runs in VASP 6.6.1, with our own scripts for the search, the relaxations and the size correction", "known_error": "As it's run here, against 45 measured levels of 3d metals on a site (19 in Si or Ge), this method was 0.18 eV off on average, or 16% of the gap (101% at worst), where guessing mid-gap is 24% off. Any that it didn't find in the gap (7) count as at its edge. That missed our pass mark, since it often mistook the change from one guest to another. As it's run here, 30 levels of 3d metals were 0.18 eV from measured ones on average, or 21% of their mean depth. Any that it didn't find in the gap (5) count as at its edge. The tests of the method as it's run here weren't blind: the calculation, and our rules for which values count, were refined after results on those cases had been seen, though nothing was fitted to them."}, "values": {"host_band_gap_eV": 1.34, "stable_charges": [0, -1], "transition_levels": [{"charges": "0/-1", "above_valence_band_eV": 0.38, "below_conduction_band_eV": 0.96}], "capture_of_a_carrier": {"check_of_the_relaxation_energy": {"method": "r²SCAN+rVV10 in VASP, on its own structures, corrected for each cell's size", "in_the_first_supercell_at_one_k_point_eV": 0.16, "in_96_atoms_with_four_k_points_eV": 0.14}, "charge_before": 0, "captures": "electron", "zero_phonon_line_eV": 0.96, "relaxation_energy_eV": 0.17, "mean_phonon_energy_meV": 35, "huang_rhys_factor": 4.9, "classical_barrier_to_nonradiative_capture_eV": 0.89, "emission_peak_if_radiative_eV": 0.79, "emission_width_at_300_K_eV": 0.24}}}, "DD-RSH-CAM": {"method": {"name": "DD-RSH-CAM supercell at one k-point, with the atoms relaxed from where r²SCAN+rVV10 left them after a search in PBEsol, and corrected for its size, with r²SCAN+rVV10's changes of energy in a larger supercell of 96 atoms at four k-points", "program": "Our DFT code, after the semilocal runs in VASP 6.6.1, with our own scripts for the search, the relaxations and the size correction", "known_error": "As it's run here, against 42 measured levels of 3d metals on a site (19 in Si or Ge), this method was 0.23 eV off on average, or 19% of the gap (89% at worst), where guessing mid-gap is 24% off. Any that it didn't find in the gap (7) count as at its edge. That missed our pass mark, since it often mistook the change from one guest to another. It gave no value for 3 more. As it's run here, 27 levels of 3d metals were 0.44 eV from measured ones on average, or 51% of their mean depth. We count that as a miss. Any that it didn't find in the gap (7) count as at its edge. It gave no value for 3 more, which may be the harder ones. The tests of the method as it's run here weren't blind: the calculation, and our rules for which values count, were refined after results on those cases had been seen, though nothing was fitted to them."}, "values": {"host_band_gap_eV": 1.42, "stable_charges": [0, -1], "transition_levels": [{"charges": "0/-1", "above_valence_band_eV": 0.4, "below_conduction_band_eV": 1.03}]}}}, "formation_energy_from_the_elements_in_mid_gap": {"about": "The guest comes from its element at 0 K, and any atom that it replaces returns to its own, so no compound limits their chemical potentials. The Fermi level is in the middle of HSE06's gap, and each method has its own lowest charge there. The elements have r²SCAN's structures and magnetic orders in each method, but for weak moments and moves worth under 0.05 eV, and any change that r²SCAN found in a larger supercell is added in each. Unless it's noted otherwise, the r²SCAN and rev-vdW-DF2 values are VASP's, shifted by our DFT code's difference from it on single points in r²SCAN. The HSE06 value comes from the same code and supercells as its levels, with no dispersion forces. The rev-vdW-DF2 value comes from single points in VASP on r²SCAN's structures and spins, at each charge within 0.5 eV of the lowest in r²SCAN. HSE06's and rev-vdW-DF2's formation energies haven't been checked against measurements. The charge in mid-gap is −1 in r²SCAN+rVV10, −1 in HSE06, 0 in rev-vdW-DF2. HSE06's value rests on elemental Mn, and a hybrid is poorly suited to a magnetic metal.", "r²SCAN+rVV10": {"program": "VASP, shifted towards our DFT code", "charge": -1, "energy_eV": 0.82}, "HSE06": {"program": "our DFT code", "charge": -1, "energy_eV": 0.2, "by_charge_with_fermi_level_at_valence_band_top_eV": {"0": 0.48, "−1": 0.87}}, "rev-vdW-DF2": {"program": "VASP, shifted towards our DFT code", "charge": 0, "energy_eV": 1.46}, "agreement": {"on_the_sign": "they agree", "spread_eV": 1.26, "spread_as_percent_of_the_mean_size": 152}}, "explaining_quantities": {"about": "These are for the first supercell, and the charges that came out stable, except those whose energy is only an estimate. Each functional relaxes from the last one's structure, and stops once it's predicted to gain under 8 meV more (16 in r²SCAN, after its first step), so distances may be a few hundredths of an Å off its own minimum, or still the last one's. One k-point can split bonds that should be equal, by as much as 6% for a soft centre in a narrow gap, and so a splitting of that size doesn't show a real distortion. A guest's move off its site may be false too. Orbitals are Kohn–Sham ones at the supercell's one k-point, which misses the band edges, and count from that functional's own valence-band top with no correction for the cell's charge, so they aren't transition levels. The nearest atoms needn't all be bonded.", "host_band_edges_on_r²SCAN+rVV10's_structure_with_the_mean_potentials_aligned": {"r²SCAN+rVV10": {"valence_band_top_eV": 0.0, "conduction_band_bottom_eV": 1.02}, "HSE06": {"valence_band_top_eV": -0.25, "conduction_band_bottom_eV": 1.08}}, "host_static_permittivity_in_r²SCAN_principal_values": [11.1, 11.1, 11.2], "r²SCAN+rVV10": {"moments_and_shares": "within VASP's atomic spheres", "nearest_atoms_of_the_replaced_atom_Å": {"As": [2.49, 2.5], "Sb": [2.63, 2.63]}, "by_charge": {"0": {"nearest_atoms_Å": {"As": [2.5, 2.51], "Sb": [2.68, 2.68]}, "guest_off_its_site_Å": 0.13, "largest_move_of_a_host_atom_Å": 0.1, "the_cell's_moment_μB": 4, "moment_on_the_guest_μB": 4.09, "highest_filled_orbital": {"eV": -0.25, "percent_on_the_guest": 20}, "lowest_empty_orbital": {"eV": 0.37, "percent_on_the_guest": 21}}, "-1": {"nearest_atoms_Å": {"As": [2.52, 2.52], "Sb": [2.69, 2.69]}, "guest_off_its_site_Å": 0.11, "largest_move_of_a_host_atom_Å": 0.09, "the_cell's_moment_μB": 5, "moment_on_the_guest_μB": 4.25, "highest_filled_orbital": {"eV": 0.31, "percent_on_the_guest": 23}, "lowest_empty_orbital": {"eV": 1.54, "percent_on_the_guest": 10}}}}, "HSE06": {"moments_and_shares": "Hirshfeld's and Voronoi's, in our DFT code", "nearest_atoms_of_the_replaced_atom_Å": {"As": [2.5, 2.5], "Sb": [2.62, 2.62]}, "by_charge": {"0": {"nearest_atoms_Å": {"As": [2.53, 2.53], "Sb": [2.72, 2.72]}, "guest_off_its_site_Å": 0.15, "largest_move_of_a_host_atom_Å": 0.11, "the_cell's_moment_μB": 4, "moment_on_the_guest_μB": 4.41, "highest_filled_orbital": {"eV": -0.33, "percent_on_the_guest": 5}, "lowest_empty_orbital": {"eV": 0.6, "percent_on_the_guest": 12}}, "-1": {"nearest_atoms_Å": {"As": [2.55, 2.55], "Sb": [2.7, 2.7]}, "guest_off_its_site_Å": 0.11, "largest_move_of_a_host_atom_Å": 0.11, "the_cell's_moment_μB": 5, "moment_on_the_guest_μB": 4.55, "highest_filled_orbital": {"eV": 0.18, "percent_on_the_guest": 12}, "lowest_empty_orbital": {"eV": 1.89, "percent_on_the_guest": 3}}}}, "DD-RSH-CAM": {"moments_and_shares": "Hirshfeld's and Voronoi's, in our DFT code", "nearest_atoms_of_the_replaced_atom_Å": {"As": [2.5, 2.5], "Sb": [2.62, 2.62]}, "by_charge": {"0": {"nearest_atoms_Å": {"As": [2.56, 2.57], "Sb": [2.79, 2.79]}, "guest_off_its_site_Å": 0.16, "largest_move_of_a_host_atom_Å": 0.16, "the_cell's_moment_μB": 4, "moment_on_the_guest_μB": 4.64, "highest_filled_orbital": {"eV": -0.32, "percent_on_the_guest": 3}, "lowest_empty_orbital": {"eV": 0.69, "percent_on_the_guest": 10}}, "-1": {"nearest_atoms_Å": {"As": [2.58, 2.58], "Sb": [2.74, 2.74]}, "guest_off_its_site_Å": 0.12, "largest_move_of_a_host_atom_Å": 0.15, "the_cell's_moment_μB": 5, "moment_on_the_guest_μB": 4.73, "highest_filled_orbital": {"eV": 0.14, "percent_on_the_guest": 10}, "lowest_empty_orbital": {"eV": 1.96, "percent_on_the_guest": 2}}}}}, "structure": {"host": {"relaxed_in": "r²SCAN+rVV10", "relaxed_by": "our DFT code", "cell": {"a": 4.179, "c": 5.918}, "sites": [["Al", "2g", 0, 0.5, 0.2691], ["Sb", "1a", 0, 0, 0], ["As", "1c", 0.5, 0.5, 0.5]], "starting_structure": "an ordered model of a disordered alloy, made by putting other elements into a structure from the Materials Project or the Crystallography Open Database and relaxing it with the learned potential PET-OMat"}, "defect_in_r²SCAN+rVV10": {"supercell_vectors_Å": [[-4.179, -8.358, -5.918], [4.179, -8.358, 5.918], [-8.358, 4.179, 5.918]], "the_16_nearest_atoms_from_the_guest_by_charge_Å": {"0": [["As", -2.17, -0.01, 1.25], ["As", 2.16, 0.0, 1.27], ["Sb", 0.0, -2.01, -1.77], ["Sb", 0.0, 2.0, -1.78], ["Al", -2.12, 2.06, 2.61], ["Al", 2.11, 2.07, 2.62], ["Al", -2.12, -2.07, 2.61], ["Al", 2.11, -2.07, 2.62], ["Al", 0.0, 4.09, -0.09], ["Al", 0.01, -4.11, -0.09], ["Al", 4.21, 0.0, -0.1], ["Al", -4.22, -0.01, -0.12], ["Al", -2.11, 2.07, -3.34], ["Al", 2.11, -2.09, -3.34], ["Al", 2.12, 2.07, -3.35], ["Al", -2.12, -2.1, -3.34]], "-1": [["As", -2.18, 0.0, 1.27], ["As", 2.17, 0.0, 1.28], ["Sb", 0.0, -2.07, -1.71], ["Sb", 0.01, 2.06, -1.72], ["Al", -2.12, 2.07, 2.61], ["Al", -2.12, -2.07, 2.61], ["Al", 2.13, 2.06, 2.62], ["Al", 2.13, -2.07, 2.62], ["Al", 0.0, 4.13, -0.14], ["Al", 0.02, -4.15, -0.13], ["Al", 4.21, 0.0, -0.09], ["Al", -4.21, -0.01, -0.11], ["Al", 2.07, -2.11, -3.3], ["Al", -2.07, 2.1, -3.31], ["Al", 2.08, 2.09, -3.31], ["Al", -2.07, -2.12, -3.3]]}}}, "notes": {"on all the methods": ["Charges from +4 to −2 were calculated, in a supercell of 48 atoms whose images lie 11.1 Å apart. There, at one mean-value k-point, away from Γ, VASP relaxed 61 defect structures with PBEsol, and then, with r²SCAN+rVV10, the best at each charge that the defect held. A relaxation stops, often at its first step in the second functional, once it is predicted to gain under 4 meV more in the first or 8 meV in the second (16 after its first step), and that gain is counted. One that runs out of steps may have up to 50 meV left. The size correction (after Kumagai and Oba) uses a static permittivity of 11.1 to 11.2 by axis. Of the structures in PBEsol, 20 began from random distortions, at charges of +1, 0 and −1. Where PBEsol left other forms near the best there, the lowest few were relaxed in r²SCAN+rVV10 too. That stage found no clearly lower state that is counted.", "Only the nearest neighbours are listed, so longer bonds may be left out.", "Every value leaves out spin–orbit coupling, which in r²SCAN+rVV10 narrows the host's gap by 0.17 eV (17%).", "The host was relaxed with its symmetry kept. On a coarser k-mesh that both codes took, VASP's gap with the supercell's PAW files differs from our DFT code's in HSE06 by +0.025 eV (+1.9%), and in DD-RSH-CAM by +0.101 eV (+7.2%). The conduction-band bottom is set by our DFT code's gap, so depths below it from VASP's cells would change by as much against VASP's own.", "DD-RSH-CAM's share of exact exchange comes from the electronic permittivity in r²SCAN, and wasn't made self-consistent. Fitted to the screening in the random-phase approximation on r²SCAN's bands, its inverse range is 1.17 Å⁻¹.", "The search can still miss a lower structure. In 91 settled defects of a random sample, twelve further random starting structures at each charge that they held lowered the least energy at some Fermi level by over 0.1 eV in 11, in r²SCAN's first supercell. The median of those falls was 0.4 eV (17% of the gap), and the largest 1.9 eV. Counting unstable charges too, 27 of 424 states fell by over 0.1 eV. This record's values include no such further random structures.", "To scale any error here, 0.1 eV is 7.5% of this crystal's gap in HSE06. The tests and other runs of ours that the methods' notes cite mostly used earlier builds of the programs."], "on r²SCAN+rVV10": ["Aligned by the mean electrostatic potential, HSE06's valence-band top lies 0.25 eV below r²SCAN+rVV10's, and its conduction-band bottom 0.06 eV above r²SCAN+rVV10's, whose gap is 1.02 eV with the supercell's settings. Unless it is said below, a deep level stays put while those edges move, so its depth changes by that edge's shift.", "With r²SCAN+rVV10, VASP also relaxed the states that are stable or nearly so in a larger supercell, of 96 atoms whose images lie 14.5 Å apart, and corrected them likewise. That changed their energies by +0.12 eV at 0 and 0.00 eV at −1. In that cell they and the perfect crystal were last relaxed with four k-points in place of one, which by itself changed their energies by up to 0.07 eV. The results include those changes, while the structures and the relaxation that follows a capture are the first cell's. Any other charge takes the change of the nearest one that was repeated. Counting from the valence-band top, the first cell alone gave (0/−1) at 0.70 eV. A still larger cell might move (0/−1) by up to as much again, either way.", "No positive state was found to be stable in the gap (though the crossing (+1/0) lies only 0.33 eV inside the valence band).", "At a charge of 0, with four unpaired electrons and 90% of the atoms' spin on one Mn, it has 2 As at 2.50 Å and 2 Sb at 2.68 Å, where Al had 2 As at 2.50 Å and 2 Sb at 2.63 Å. At a charge of −1, with five unpaired electrons and 97% of the atoms' spin on one Mn, it has 2 As at 2.52 Å and 2 Sb at 2.69 Å, where Al had 2 As at 2.50 Å and 2 Sb at 2.63 Å.", "These energies put the crystal 37 meV per atom above its competing phases of other formulas, so it is taken as level with them, which narrows the chemical potentials' range or fixes them.", "At a charge of 0 the defect can capture an electron from the conduction-band bottom, which frees 0.75 eV. The atoms then move, by 1.6 amu^½ Å in mass-weighted distance, and give 0.16 eV to phonons, so the emission peaks at 0.60 eV. Of that relaxation, 0.04 eV is the correction for the cell's size, mostly for the ions' polarisation beyond it. The motion and its forces are only those within the cell. By the forces that set off that motion, the phonons' mean energy is 35 meV, and so the Huang–Rhys factor is 4.5. That makes the band 0.17 eV wide at half its height in the cold, and 0.23 eV at 300 K. The two states' parabolas cross 0.57 eV up, which is the classical barrier to capture without light. Any error in HSE06's gap passes into these energies. Stiff modes rule the phonons' mean energy, so the Huang–Rhys factor is a lower bound. This isn't the light of a transition within Mn's own d or f shells, which wasn't calculated. In our tests of an earlier version of this method in GaN, emission peaks were 0.15 to 0.9 eV too low, or 4 to 26% of its gap.", "Where Mn has a partly filled d or f shell, its levels are less sure, since r²SCAN misplaces such a shell.", "No formation energy is given at a charge of +4, where the spin that lay lowest in PBEsol had some of its charge in a band, so that the one that was kept may be an excited state.", "At a charge of +2 and +1, where it isn't stable, the last carriers may be the band's own, which only so small a cell holds near the defect.", "The chemical potentials rest on energies at 0 K in r²SCAN+rVV10, by our DFT code, of the elements, the host and any competing phases, each relaxed within its symmetry and searched for lower magnetic states in small cells. Those phases were picked from lists of known and predicted crystals by earlier calculations and learned potentials' estimates, so one may have been missed. Unmeasured cells that seem to be only the host with a little of the guest weren't counted.", "The formation energy depends only on the difference between the two chemical potentials, and other pairs may give the same."], "on HSE06": ["Our DFT code then relaxed the perfect cell and six of the defect's structures in HSE06, on the same lattice but without dispersion forces. The perfect cell's atoms moved by up to 0.01 Å, which gained 0.01 eV, and the defect's structures were given the same moves beforehand. The valence-band top and the gap of 1.34 eV are HSE06's by our DFT code for the crystal's own cell, whose atoms were relaxed likewise, but on a k-mesh and with its symmetry kept. That widened the gap by 0.01 eV.", "At each structure's end our DFT code searched for a lower electronic state, with the net spin free. The atoms were held in that search, so it can miss a state that is lower only once they have moved. For the states that count it found none more than 0.03 eV lower.", "With r²SCAN+rVV10, VASP also relaxed the states that are stable or nearly so in a larger supercell, of 96 atoms whose images lie 14.5 Å apart, and corrected them likewise. That changed their energies by +0.12 eV at 0 and 0.00 eV at −1. In that cell they and the perfect crystal were last relaxed with four k-points in place of one, which by itself changed their energies by up to 0.07 eV. HSE06 wasn't run in that cell, and its energies at those charges are given the same changes. A still larger cell might move a level by up to as much again, either way. Any other charge takes the change of the nearest one that was repeated.", "As the Fermi level rises through the gap, the defect's charge goes from 0 to −1. (0/−1) lies 0.38 eV above the valence-band top and 0.96 eV below the conduction-band bottom. No positive state was found to be stable in the gap (though the crossing (+1/0) lies only 0.31 eV inside the valence band).", "Counting from the valence-band top, the study from r²SCAN+rVV10's energies, in HSE06's gap of 1.33 eV on r²SCAN's structure, has (0/−1) at 0.58 eV.", "At a charge of 0, with four unpaired electrons and 86% of the atoms' spin on one Mn, it has 2 As at 2.53 Å and 2 Sb at 2.72 Å, where Al had 2 As at 2.50 Å and 2 Sb at 2.62 Å. At a charge of −1, with five unpaired electrons and 91% of the atoms' spin on one Mn, it has 2 As at 2.55 Å and 2 Sb at 2.70 Å, where Al had 2 As at 2.50 Å and 2 Sb at 2.62 Å.", "In HSE06 some of the charge is in a band at a charge of +4 and +2, so those are left out.", "The defect's own relaxation in HSE06 gained 0.06 eV at +1, 0.03 eV at 0 and 0.01 eV at −1.", "At a charge of 0 the defect can capture an electron from the conduction-band bottom, which frees 0.96 eV. The atoms then move, by 1.7 amu^½ Å in mass-weighted distance, and give 0.17 eV to phonons, so the emission peaks at 0.79 eV. Of that relaxation, 0.03 eV is the correction for the cell's size, mostly for the ions' polarisation beyond it. The motion and its forces are only those within the cell. By the forces that set off that motion, the phonons' mean energy is 35 meV, and so the Huang–Rhys factor is 4.9. That makes the band 0.18 eV wide at half its height in the cold, and 0.24 eV at 300 K. The two states' parabolas cross 0.89 eV up, which is the classical barrier to capture without light. Any error in HSE06's gap passes into these energies. Stiff modes rule the phonons' mean energy, so the Huang–Rhys factor is a lower bound. This isn't the light of a transition within Mn's own d or f shells, which wasn't calculated. This hybrid's light, as it's calculated here, wasn't checked against measurement.", "Where Mn has a partly filled d or f shell, its levels are less sure, since its starting structures and spins come from semilocal functionals, and a hybrid too can misplace such a shell."], "on DD-RSH-CAM": ["Our DFT code then relaxed the perfect cell and six of the defect's structures in DD-RSH-CAM, on the same lattice but without dispersion forces. The perfect cell's atoms moved by up to 0.01 Å, which gained 0.00 eV, and the defect's structures were given the same moves beforehand. The valence-band top and the gap of 1.42 eV are DD-RSH-CAM's by our DFT code for the crystal's own cell, whose atoms were relaxed likewise, but on a k-mesh and with its symmetry kept. That widened the gap by 0.01 eV. DD-RSH-CAM's share of exact exchange falls from 100% at short range to 11% at long range, which is the inverse of the crystal's electronic permittivity, and is half way between at 0.4 Å.", "At each structure's end our DFT code searched for a lower electronic state, with the net spin free. The atoms were held in that search, so it can miss a state that is lower only once they have moved. For the states that count it found none more than 0.03 eV lower.", "With r²SCAN+rVV10, VASP also relaxed the states that are stable or nearly so in a larger supercell, of 96 atoms whose images lie 14.5 Å apart, and corrected them likewise. That changed their energies by +0.12 eV at 0 and 0.00 eV at −1. In that cell they and the perfect crystal were last relaxed with four k-points in place of one, which by itself changed their energies by up to 0.07 eV. DD-RSH-CAM wasn't run in that cell, and its energies at those charges are given the same changes. A still larger cell might move a level by up to as much again, either way. Any other charge takes the change of the nearest one that was repeated.", "No positive state was found to be stable in the gap (though the crossing (+1/0) lies only 0.29 eV inside the valence band).", "Counting from the valence-band top, the study from r²SCAN+rVV10's energies, in HSE06's gap of 1.3 eV, has (0/−1) at 0.58 eV. That puts (0/−1) 0.75 eV below HSE06's conduction-band bottom.", "At a charge of 0, with four unpaired electrons and 86% of the atoms' spin on one Mn, it has 2 As at 2.57 Å and 2 Sb at 2.79 Å, where Al had 2 As at 2.50 Å and 2 Sb at 2.62 Å. At a charge of −1, with five unpaired electrons and 95% of the atoms' spin on one Mn, it has 2 As at 2.58 Å and 2 Sb at 2.74 Å, where Al had 2 As at 2.50 Å and 2 Sb at 2.62 Å.", "In DD-RSH-CAM some of the charge is in a band at a charge of +4 and +2, so those are left out.", "The defect's own relaxation in DD-RSH-CAM gained 0.21 eV at +1, 0.10 eV at 0 and 0.05 eV at −1.", "The atoms then move, by 1.7 amu^½ Å in mass-weighted distance, and give 0.20 eV to phonons, so the emission peaks at 0.83 eV. Of that relaxation, 0.03 eV is the correction for the cell's size, mostly for the ions' polarisation beyond it. The motion and its forces are only those within the cell. By the forces that set off that motion, the phonons' mean energy is 35 meV, and so the Huang–Rhys factor is 5.7. That makes the band 0.19 eV wide at half its height in the cold, and 0.25 eV at 300 K. The two states' parabolas cross 0.88 eV up, which is the classical barrier to capture without light. Any error in DD-RSH-CAM's gap passes into these energies. Stiff modes rule the phonons' mean energy, so the Huang–Rhys factor is a lower bound. This isn't the light of a transition within Mn's own d or f shells, which wasn't calculated. This hybrid's light, as it's calculated here, wasn't checked against measurement.", "Where Mn has a partly filled d or f shell, its levels are less sure, since its starting structures and spins come from semilocal functionals, and a hybrid too can misplace such a shell."]}, "run_times": ["HSE06 single point, with a search for lower states, in our DFT code, 2 runs (48 atoms): 197 to 270 s each on 8 vCPUs (Intel Xeon).", "HSE06 relaxation, with a search for lower states, in our DFT code, 7 runs (48 atoms): 181 to 1,069 s each on 8 vCPUs (Intel Xeon).", "HSE06 band edges of the host in our DFT code, 2 runs (4 atoms): 6 s each on 16 vCPUs (AMD EPYC).", "HSE06 relaxation of the host's own cell in our DFT code (4 atoms): 9 s on 8 vCPUs (AMD EPYC).", "DD-RSH-CAM single point, with a search for lower states, in our DFT code, 2 runs (48 atoms): 254 to 418 s each on 8 vCPUs (Intel Xeon).", "DD-RSH-CAM relaxation, with a search for lower states, in our DFT code, 7 runs (48 atoms): 280 to 2,720 s each on 8 vCPUs (Intel Xeon).", "DD-RSH-CAM band edges of the host in our DFT code, 2 runs (4 atoms): 7 s each on 16 vCPUs (AMD EPYC).", "DD-RSH-CAM relaxation of the host's own cell in our DFT code (4 atoms): 16 s on 8 vCPUs (Intel Xeon).", "HSE06 single point of a reference in our DFT code, 2 runs (1 to 29 atoms): 7 to 716 s each on 8 vCPUs (AMD EPYC).", "r²SCAN+rVV10 single point, with a search for lower states, in our DFT code, 3 runs (48 atoms): 50 to 81 s each on 8 vCPUs (AMD EPYC).", "r²SCAN+rVV10 single point of a reference in our DFT code, 2 runs (1 to 29 atoms): 6 to 79 s each on 8 vCPUs (AMD EPYC, Intel Xeon)."]}